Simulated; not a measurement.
{"formula": "MnI2", "space_group": "P-3m1", "property": "Bader charges", "method": {"name": "r²SCAN+U+rVV10 (U = 1.7 eV on Mn), with Bader's analysis of the density", "program": "our DFT code", "known_error": "In our tests on over 100 crystals, our DFT code's and VASP's mean charges of an element differed by 0.01 e in the median, and by about 0.3 e at most, in perchlorates, where our DFT code's match a calculation with all the electrons."}, "notes": ["A Bader charge is not an oxidation state: in a salt it's usually smaller, and in an alloy it also counts how the atoms share the space.", "Our own script averages the atoms' charges, and gives any maximum of the density on a bond between two like atoms of a non-metal or metalloid to those atoms.", "The values leave out spin–orbit coupling.", "The remaining notes are on the crystal's structure and ground state.", "In our tests on five chlorides and bromides, the gap in r²SCAN with a U was up to 1.5 eV too narrow.", "With spin–orbit coupling a gap in r²SCAN+U+rVV10 is usually too narrow, so it needn't be nearer the real one than the gap without.", "r²SCAN+U+rVV10 can choose the wrong magnetic order, or give one to a crystal that really has none."], "structure": {"cell": {"a": 4.144, "c": 6.843}, "sites": [["Mn", "1a", 0, 0, 0], ["I", "2d", "1/3", "2/3", 0.2438]], "relaxed_in": "r²SCAN+U+rVV10 (U = 1.7 eV on Mn)", "starting_structure": "a calculated one from the Materials Project"}, "values": {"mean_charges_e": {"Mn": 1.21, "I": -0.61}, "mean_basin_volumes_Å3": {"Mn": 13.6, "I": 44.0}}, "ground_state": {"method": "r²SCAN+U+rVV10", "program": "our DFT code", "energy_above_hull_meV_per_atom": 0, "magnetic_order": "antiferromagnetic"}, "run_times": {"this_property": ["Our DFT code, r²SCAN+U+rVV10 single point with Bader charges (6 atoms, 225 k-points, spin-polarised): 40 s on 4 vCPUs (AMD EPYC)."]}}